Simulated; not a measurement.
{"formula": "CdS", "space_group": "R3m", "property": "Bader charges", "method": {"name": "r²SCAN+rVV10, with Bader's analysis of the density", "program": "our DFT code", "known_error": "In our tests on over 100 crystals, our DFT code's and VASP's mean charges of an element differed by 0.01 e in the median, and by about 0.3 e at most, in perchlorates, where our DFT code's match a calculation with all the electrons."}, "notes": ["A Bader charge is not an oxidation state: in a salt it's usually smaller, and in an alloy it also counts how the atoms share the space.", "Our own script averages the atoms' charges, and gives any maximum of the density on a bond between two like atoms of a non-metal or metalloid to those atoms.", "The remaining notes are on the crystal's structure and ground state.", "The gap in r²SCAN+rVV10 is typically 20 to 30% too narrow, by our tests."], "values": {"mean_charges_e": {"Cd": 0.94, "S": -0.94}, "mean_basin_volumes_Å3": {"Cd": 20.5, "S": 29.6}}, "structure": {"cell": {"a": 4.141, "c": 30.343}, "sites": [["Cd", "3a", 0, 0, 0], ["Cd", "3a", 0, 0, 0.2221], ["Cd", "3a", 0, 0, 0.4444], ["S", "3a", 0, 0, 0.0836], ["S", "3a", 0, 0, 0.3057], ["S", "3a", 0, 0, 0.528]], "relaxed_in": "r²SCAN+rVV10", "starting_structure": "a calculated one from the Alexandria database"}, "ground_state": {"method": "r²SCAN+rVV10", "program": "our DFT code", "energy_above_hull_meV_per_atom": 0, "magnetic_order": "none"}, "run_times": {"this_property": ["Our DFT code, r²SCAN+rVV10 single point with Bader charges (6 atoms, 338 k-points): 18 s on 4 vCPUs (AMD EPYC)."]}}